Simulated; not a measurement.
{"formula": "Ca4Mg3Ga", "space_group": "P4/mmm", "property": "optical response and colour of a metal", "method": {"name": "r²SCAN", "program": "dft", "known_error": "In our tests on 21 metals, its reflectance near 633 nm missed the measured one by 4 percentage points in the median, but by 19 to 28 in copper, TiN and AuAl₂, and in an earlier test by 38 in VN."}, "notes": ["The spectrum is that of independent particles, without local fields or spin–orbit coupling. The free electrons' damping isn't calculated, but taken as 0.1 eV. The transitions between bands are smeared by 0.1 eV, and their lifetimes, which would smooth peaks and dips, are left out.", "A reflectance is a flat surface's at normal incidence, and the colour is that of its mirror reflection in daylight. They and ε are means over polarisations. The film is free-standing and has that mean ε, and the sunlight is AM1.5G. The sphere is far smaller than the wavelength, and a value for a range is a mean over photon energy.", "The lowest plasmon is taken as the first energy at which ε₁ rises through zero with an ε₂ under 2, or under 5 if that zero is sharp. The strongest peak of energy loss can lie far higher. Over 8 eV ε₁ often grazes zero, so the plasmon can be many eV wide, and another zero could have counted. Its energy hasn't been tested against measurement."], "values": {"unscreened_plasma_energy_of_free_electrons_eV": 4.84, "least_unscreened_plasma_energy_over_polarisations_eV": 4.47, "polarisation_of_plasmon_and_onset": "across c", "lowest_plasmon_eV": 10.21, "interband_onset_eV": null, "reflectance_percent": {"450 nm": 55, "550 nm": 61, "633 nm": 64, "650 nm": 65}, "permittivity_at_633_nm": {"ε1": -8.0, "ε2": 9.9}, "interband_ε2": {"0.5 eV": 70, "0.75 eV": 19, "1 eV": 9.4, "1.25 eV": 8.5, "1.5 eV": 13, "2 eV": 9.4, "3 eV": 6.0, "5 eV": 2.2}, "plasmonic_quality_−ε1/ε2_at_633_nm": 0.8, "colour_CIELAB": {"L*": 82, "a*": 0, "b*": 5, "C*": 5}, "sunlight_absorbed_by_an_opaque_piece_percent": 30, "daylight_through_a_10_nm_film_percent": 41, "width_of_hyperbolic_range_eV": 0.0, "absorption_of_a_small_sphere_in_water_um2_per_um3": {"400 to 700 nm": 33, "700 to 1350 nm": 6.8}, "mean_interband_ε2_from_800_to_2500_nm": 18}, "structure": {"cell": {"a": 3.829, "c": 15.986}, "sites": [["Ca", "2g", 0, 0, 0.1303], ["Ca", "2g", 0, 0, 0.3928], ["Mg", "1c", 0.5, 0.5, 0], ["Mg", "2h", 0.5, 0.5, 0.2602], ["Ga", "1d", 0.5, 0.5, 0.5]], "relaxed_in": "r²SCAN", "starting_structure": "a calculated one from the Alexandria database"}, "ground_state": {"method": "r²SCAN", "program": "dft", "energy_above_hull_meV_per_atom": 52, "magnetic_order": "none"}, "notes_on_the_results": {"notes": ["The free electrons' plasma energy is 4.84 eV (5.0 across c and 4.5 along c). The plasmon is given for light polarised across c, where the crystal conducts best. With the transitions between bands, the lowest plasmon lies at 10.21 eV, where that polarisation's ε₁ rises through zero and ε₂, with the free electrons' part, is 0.15.", "Up to 8 eV, the mean ε₂ of the transitions between bands has local peaks of 13 at 1.5 eV and 3.0 at 5.6 eV. For light polarised across c, the ε₂ of the transitions between bands is already over 1 at 0.3 eV, the lowest energy that is looked at, so no onset is given. A clear window, in which it stays under 1 just above the plasmon, is looked for only where the plasmon lies under 5 eV.", "At 633 nm, depending on the polarisation, it reflects 66% across c and 60% along c, a contrast of 6 points.", "Between 0.5 and 5 eV, a small sphere of it in water absorbs with its most prominent peak at 4.36 eV, where its cross-section for each volume is 155 μm² per μm³ and ε is −3.0 + 2.8i for the polarisation that absorbs most. The sphere's plasmon needs ε₁ near −3.5 and a small ε₂."]}, "run_times": {"this_property": ["r²SCAN single point with independent-particle optics (8 atoms, 256 k-points, 128-point k-mesh for the optics, 129 bands, k·p interpolation between the k-points): 53 s on 4 vCPUs (AMD EPYC)."]}}